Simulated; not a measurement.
{"series": "On α-cristobalite SiO₂(101) with 4.9 F per nm², a compound of B hands one Cl to one Si atom, and leaves with one of the surface's halogen atoms", "what_changes": "the ligands that stay", "about": "These values are gathered from the members' own records, and the series may have further members that aren't given here. A pair of members is compared in the methods that have both. The methods disagree on it if two put it in opposite orders, each by more than any stated margin, and it's otherwise too close to tell if one is within that margin. Signs are counted likewise. A percentage is null where the mean size is within the margin. Agreement between methods doesn't show that they're right.", "quantities": [{"quantity": "the barrier from the lowest earlier minimum on the surface to the saddle, in eV", "methods_and_checks": ["A model of a step in thermal atomic layer etching. Materials and reagents are varied systematically, so this pair needn't be a known or workable etch. A star marks what is bound to the surface. Each gas is the one written molecule, though some would condense or form dimers, as those of Al and Ga do strongly. Plane-wave PAW DFT on slabs in the DFT code, with no zero-point terms. A learned potential proposed the structures, r²SCAN+rVV10 converged them, and any other method is a single point on those. This sort missed our check against the temperatures at which chlorosilanes begin to exchange Cl for F on fluoride powders, which tests only an order. Over 14 cases, the path's highest point over the free reagent in r²SCAN+rVV10 put 16 of 22 like pairs (73%) in the measured order, where the mark was 75% and chance gives 50%. No other reagent or sort of surface was tested. Si(CH₃)₄, which doesn't react, lay above SiCl₄ on 5 of the 5 fluorides that have both values, where the mark was 5 of 6. No single step's measured barrier was found. RPBE has no dispersion term, so can put a state that dispersion binds, as it does a large adsorbed molecule, far too high. The methods' agreement is therefore also counted without it. A value “on a cluster” is a hybrid's on the slab, corrected to the named method on a cluster that is cut from it, and so isn't independent of that hybrid's. A search with twice the effort and another seed led DFT to a highest saddle or a product over 0.1 eV lower in 8 of 28 repeated cases (by up to 1.19 eV), and to another sort of outcome in 3. On bare oxides alone, it found a lower one in 4 of 7. "], "members": [{"member": "BCl₃", "note": "F* + BCl₃ → Cl* + BFCl₂. B goes to a terminal F of the same Si atom.", "r²SCAN+rVV10": 1.44, "CCSD(T) on a cluster": 1.59, "HSE06-D3(BJ)": 1.44, "rev-vdW-DF2": 1.38, "RPBE": 1.54, "ωB97M-V": 1.43}, {"member": "BF₂Cl", "note": "F* + BF₂Cl → Cl* + BF₃. B goes to a terminal F of the same Si atom.", "r²SCAN+rVV10": 1.28, "CCSD(T) on a cluster": 1.47, "HSE06-D3(BJ)": 1.29, "rev-vdW-DF2": 1.24, "RPBE": 1.41, "ωB97M-V": 1.31}], "agreement": {"margin": 0.03, "all methods but CCSD(T) on a cluster and RPBE": {"on_each_member's_sign": {"agree": 2, "disagree": 0}, "on_each_pair's_order": {"agree": 1, "disagree": 0}}, "all methods": {"on_each_member's_sign": {"agree": 2, "disagree": 0}, "on_each_pair's_order": {"agree": 1, "disagree": 0}}, "HSE06-D3(BJ) against r²SCAN+rVV10": {"on_each_member's_sign": {"agree": 2, "disagree": 0}, "on_each_pair's_order": {"agree": 1, "disagree": 0}, "mean_difference": 0.005, "mean_absolute_difference_as_percent_of_the_mean_size": 0.4, "mean_absolute_difference_in_changes_between_members_as_percent_of_their_mean_size": 6.3}, "rev-vdW-DF2 against r²SCAN+rVV10": {"on_each_member's_sign": {"agree": 2, "disagree": 0}, "on_each_pair's_order": {"agree": 1, "disagree": 0}, "mean_difference": -0.05, "mean_absolute_difference_as_percent_of_the_mean_size": 3.7, "mean_absolute_difference_in_changes_between_members_as_percent_of_their_mean_size": 12.5}, "ωB97M-V against r²SCAN+rVV10": {"on_each_member's_sign": {"agree": 2, "disagree": 0}, "on_each_pair's_order": {"agree": 1, "disagree": 0}, "mean_difference": 0.01, "mean_absolute_difference_as_percent_of_the_mean_size": 1.5, "mean_absolute_difference_in_changes_between_members_as_percent_of_their_mean_size": 25.0}, "CCSD(T) on a cluster against r²SCAN+rVV10": {"on_each_member's_sign": {"agree": 2, "disagree": 0}, "on_each_pair's_order": {"agree": 1, "disagree": 0}, "mean_difference": 0.17, "mean_absolute_difference_as_percent_of_the_mean_size": 12.5, "mean_absolute_difference_in_changes_between_members_as_percent_of_their_mean_size": 25.0}, "RPBE against r²SCAN+rVV10": {"on_each_member's_sign": {"agree": 2, "disagree": 0}, "on_each_pair's_order": {"agree": 1, "disagree": 0}, "mean_difference": 0.115, "mean_absolute_difference_as_percent_of_the_mean_size": 8.5, "mean_absolute_difference_in_changes_between_members_as_percent_of_their_mean_size": 18.7}}}, {"quantity": "the largest rise on the whole way from the reactants to the products, any desorption included, in eV", "methods_and_checks": ["A model of a step in thermal atomic layer etching. Materials and reagents are varied systematically, so this pair needn't be a known or workable etch. A star marks what is bound to the surface. Each gas is the one written molecule, though some would condense or form dimers, as those of Al and Ga do strongly. Plane-wave PAW DFT on slabs in the DFT code, with no zero-point terms. A learned potential proposed the structures, r²SCAN+rVV10 converged them, and any other method is a single point on those. This sort missed our check against the temperatures at which chlorosilanes begin to exchange Cl for F on fluoride powders, which tests only an order. Over 14 cases, the path's highest point over the free reagent in r²SCAN+rVV10 put 16 of 22 like pairs (73%) in the measured order, where the mark was 75% and chance gives 50%. No other reagent or sort of surface was tested. Si(CH₃)₄, which doesn't react, lay above SiCl₄ on 5 of the 5 fluorides that have both values, where the mark was 5 of 6. No single step's measured barrier was found. RPBE has no dispersion term, so can put a state that dispersion binds, as it does a large adsorbed molecule, far too high. The methods' agreement is therefore also counted without it. A value “on a cluster” is a hybrid's on the slab, corrected to the named method on a cluster that is cut from it, and so isn't independent of that hybrid's. A search with twice the effort and another seed led DFT to a highest saddle or a product over 0.1 eV lower in 8 of 28 repeated cases (by up to 1.19 eV), and to another sort of outcome in 3. On bare oxides alone, it found a lower one in 4 of 7. "], "members": [{"member": "BCl₃", "note": "F* + BCl₃ → Cl* + BFCl₂. B goes to a terminal F of the same Si atom.", "r²SCAN+rVV10": 1.44, "CCSD(T) on a cluster": 1.59, "HSE06-D3(BJ)": 1.44, "rev-vdW-DF2": 1.38, "RPBE": 1.77, "ωB97M-V": 1.43}, {"member": "BF₂Cl", "note": "F* + BF₂Cl → Cl* + BF₃. B goes to a terminal F of the same Si atom.", "r²SCAN+rVV10": 1.28, "CCSD(T) on a cluster": 1.47, "HSE06-D3(BJ)": 1.29, "rev-vdW-DF2": 1.24, "RPBE": 1.57, "ωB97M-V": 1.31}], "agreement": {"margin": 0.03, "all methods but CCSD(T) on a cluster and RPBE": {"on_each_member's_sign": {"agree": 2, "disagree": 0}, "on_each_pair's_order": {"agree": 1, "disagree": 0}}, "all methods": {"on_each_member's_sign": {"agree": 2, "disagree": 0}, "on_each_pair's_order": {"agree": 1, "disagree": 0}}, "HSE06-D3(BJ) against r²SCAN+rVV10": {"on_each_member's_sign": {"agree": 2, "disagree": 0}, "on_each_pair's_order": {"agree": 1, "disagree": 0}, "mean_difference": 0.005, "mean_absolute_difference_as_percent_of_the_mean_size": 0.4, "mean_absolute_difference_in_changes_between_members_as_percent_of_their_mean_size": 6.3}, "rev-vdW-DF2 against r²SCAN+rVV10": {"on_each_member's_sign": {"agree": 2, "disagree": 0}, "on_each_pair's_order": {"agree": 1, "disagree": 0}, "mean_difference": -0.05, "mean_absolute_difference_as_percent_of_the_mean_size": 3.7, "mean_absolute_difference_in_changes_between_members_as_percent_of_their_mean_size": 12.5}, "ωB97M-V against r²SCAN+rVV10": {"on_each_member's_sign": {"agree": 2, "disagree": 0}, "on_each_pair's_order": {"agree": 1, "disagree": 0}, "mean_difference": 0.01, "mean_absolute_difference_as_percent_of_the_mean_size": 1.5, "mean_absolute_difference_in_changes_between_members_as_percent_of_their_mean_size": 25.0}, "CCSD(T) on a cluster against r²SCAN+rVV10": {"on_each_member's_sign": {"agree": 2, "disagree": 0}, "on_each_pair's_order": {"agree": 1, "disagree": 0}, "mean_difference": 0.17, "mean_absolute_difference_as_percent_of_the_mean_size": 12.5, "mean_absolute_difference_in_changes_between_members_as_percent_of_their_mean_size": 25.0}, "RPBE against r²SCAN+rVV10": {"on_each_member's_sign": {"agree": 2, "disagree": 0}, "on_each_pair's_order": {"agree": 1, "disagree": 0}, "mean_difference": 0.31, "mean_absolute_difference_as_percent_of_the_mean_size": 22.8, "mean_absolute_difference_in_changes_between_members_as_percent_of_their_mean_size": 25.0}}}, {"quantity": "the saddle's energy from the gas, in eV", "methods_and_checks": ["A model of a step in thermal atomic layer etching. Materials and reagents are varied systematically, so this pair needn't be a known or workable etch. A star marks what is bound to the surface. Each gas is the one written molecule, though some would condense or form dimers, as those of Al and Ga do strongly. Plane-wave PAW DFT on slabs in the DFT code, with no zero-point terms. A learned potential proposed the structures, r²SCAN+rVV10 converged them, and any other method is a single point on those. This sort missed our check against the temperatures at which chlorosilanes begin to exchange Cl for F on fluoride powders, which tests only an order. Over 14 cases, the path's highest point over the free reagent in r²SCAN+rVV10 put 16 of 22 like pairs (73%) in the measured order, where the mark was 75% and chance gives 50%. No other reagent or sort of surface was tested. Si(CH₃)₄, which doesn't react, lay above SiCl₄ on 5 of the 5 fluorides that have both values, where the mark was 5 of 6. No single step's measured barrier was found. RPBE has no dispersion term, so can put a state that dispersion binds, as it does a large adsorbed molecule, far too high. The methods' agreement is therefore also counted without it. A value “on a cluster” is a hybrid's on the slab, corrected to the named method on a cluster that is cut from it, and so isn't independent of that hybrid's. A search with twice the effort and another seed led DFT to a highest saddle or a product over 0.1 eV lower in 8 of 28 repeated cases (by up to 1.19 eV), and to another sort of outcome in 3. On bare oxides alone, it found a lower one in 4 of 7. "], "members": [{"member": "BCl₃", "note": "F* + BCl₃ → Cl* + BFCl₂. B goes to a terminal F of the same Si atom.", "r²SCAN+rVV10": 1.1, "CCSD(T) on a cluster": 1.25, "HSE06-D3(BJ)": 1.08, "rev-vdW-DF2": 1.11, "RPBE": 1.77, "ωB97M-V": 1.08}, {"member": "BF₂Cl", "note": "F* + BF₂Cl → Cl* + BF₃. B goes to a terminal F of the same Si atom.", "r²SCAN+rVV10": 0.97, "CCSD(T) on a cluster": 1.17, "HSE06-D3(BJ)": 1.02, "rev-vdW-DF2": 1.02, "RPBE": 1.57, "ωB97M-V": 1.01}], "agreement": {"margin": 0.03, "all methods but CCSD(T) on a cluster and RPBE": {"on_each_member's_sign": {"agree": 2, "disagree": 0}, "on_each_pair's_order": {"agree": 1, "disagree": 0}}, "all methods": {"on_each_member's_sign": {"agree": 2, "disagree": 0}, "on_each_pair's_order": {"agree": 1, "disagree": 0}}, "HSE06-D3(BJ) against r²SCAN+rVV10": {"on_each_member's_sign": {"agree": 2, "disagree": 0}, "on_each_pair's_order": {"agree": 1, "disagree": 0}, "mean_difference": 0.015, "mean_absolute_difference_as_percent_of_the_mean_size": 3.4, "mean_absolute_difference_in_changes_between_members_as_percent_of_their_mean_size": 53.8}, "rev-vdW-DF2 against r²SCAN+rVV10": {"on_each_member's_sign": {"agree": 2, "disagree": 0}, "on_each_pair's_order": {"agree": 1, "disagree": 0}, "mean_difference": 0.03, "mean_absolute_difference_as_percent_of_the_mean_size": 2.9, "mean_absolute_difference_in_changes_between_members_as_percent_of_their_mean_size": 30.8}, "ωB97M-V against r²SCAN+rVV10": {"on_each_member's_sign": {"agree": 2, "disagree": 0}, "on_each_pair's_order": {"agree": 1, "disagree": 0}, "mean_difference": 0.01, "mean_absolute_difference_as_percent_of_the_mean_size": 2.9, "mean_absolute_difference_in_changes_between_members_as_percent_of_their_mean_size": 46.2}, "CCSD(T) on a cluster against r²SCAN+rVV10": {"on_each_member's_sign": {"agree": 2, "disagree": 0}, "on_each_pair's_order": {"agree": 1, "disagree": 0}, "mean_difference": 0.175, "mean_absolute_difference_as_percent_of_the_mean_size": 16.9, "mean_absolute_difference_in_changes_between_members_as_percent_of_their_mean_size": 38.5}, "RPBE against r²SCAN+rVV10": {"on_each_member's_sign": {"agree": 2, "disagree": 0}, "on_each_pair's_order": {"agree": 1, "disagree": 0}, "mean_difference": 0.635, "mean_absolute_difference_as_percent_of_the_mean_size": 61.4, "mean_absolute_difference_in_changes_between_members_as_percent_of_their_mean_size": 53.8}}}, {"quantity": "the adsorption energy, in eV", "methods_and_checks": ["A model of a step in thermal atomic layer etching. Materials and reagents are varied systematically, so this pair needn't be a known or workable etch. A star marks what is bound to the surface. Each gas is the one written molecule, though some would condense or form dimers, as those of Al and Ga do strongly. Plane-wave PAW DFT on slabs in the DFT code, with no zero-point terms. A learned potential proposed the structures, r²SCAN+rVV10 converged them, and any other method is a single point on those. This sort missed our check against the temperatures at which chlorosilanes begin to exchange Cl for F on fluoride powders, which tests only an order. Over 14 cases, the path's highest point over the free reagent in r²SCAN+rVV10 put 16 of 22 like pairs (73%) in the measured order, where the mark was 75% and chance gives 50%. No other reagent or sort of surface was tested. Si(CH₃)₄, which doesn't react, lay above SiCl₄ on 5 of the 5 fluorides that have both values, where the mark was 5 of 6. No single step's measured barrier was found. RPBE has no dispersion term, so can put a state that dispersion binds, as it does a large adsorbed molecule, far too high. The methods' agreement is therefore also counted without it. A value “on a cluster” is a hybrid's on the slab, corrected to the named method on a cluster that is cut from it, and so isn't independent of that hybrid's. A search with twice the effort and another seed led DFT to a highest saddle or a product over 0.1 eV lower in 8 of 28 repeated cases (by up to 1.19 eV), and to another sort of outcome in 3. On bare oxides alone, it found a lower one in 4 of 7. "], "members": [{"member": "BCl₃", "note": "F* + BCl₃ → Cl* + BFCl₂.", "r²SCAN+rVV10": -0.34, "CCSD(T) on a cluster": -0.33, "HSE06-D3(BJ)": -0.36, "rev-vdW-DF2": -0.27, "RPBE": 0.23, "ωB97M-V": -0.35}, {"member": "BF₂Cl", "note": "F* + BF₂Cl → Cl* + BF₃.", "r²SCAN+rVV10": -0.31, "CCSD(T) on a cluster": -0.3, "HSE06-D3(BJ)": -0.27, "rev-vdW-DF2": -0.22, "RPBE": 0.16, "ωB97M-V": -0.3}], "agreement": {"margin": 0.03, "all methods but CCSD(T) on a cluster and RPBE": {"on_each_member's_sign": {"agree": 2, "disagree": 0}, "on_each_pair's_order": {"agree": 0, "disagree": 0, "too_close_to_tell": 1}}, "all methods": {"on_each_member's_sign": {"agree": 0, "disagree": 2}, "on_each_pair's_order": {"agree": 0, "disagree": 1}}, "HSE06-D3(BJ) against r²SCAN+rVV10": {"on_each_member's_sign": {"agree": 2, "disagree": 0}, "on_each_pair's_order": {"agree": 0, "disagree": 0, "too_close_to_tell": 1}, "mean_difference": 0.01, "mean_absolute_difference_as_percent_of_the_mean_size": 9.2, "mean_absolute_difference_in_changes_between_members_as_percent_of_their_mean_size": 200.0}, "rev-vdW-DF2 against r²SCAN+rVV10": {"on_each_member's_sign": {"agree": 2, "disagree": 0}, "on_each_pair's_order": {"agree": 0, "disagree": 0, "too_close_to_tell": 1}, "mean_difference": 0.08, "mean_absolute_difference_as_percent_of_the_mean_size": 24.6, "mean_absolute_difference_in_changes_between_members_as_percent_of_their_mean_size": 66.7}, "ωB97M-V against r²SCAN+rVV10": {"on_each_member's_sign": {"agree": 2, "disagree": 0}, "on_each_pair's_order": {"agree": 0, "disagree": 0, "too_close_to_tell": 1}, "mean_difference": 0.0, "mean_absolute_difference_as_percent_of_the_mean_size": 3.1, "mean_absolute_difference_in_changes_between_members_as_percent_of_their_mean_size": 66.7}, "CCSD(T) on a cluster against r²SCAN+rVV10": {"on_each_member's_sign": {"agree": 2, "disagree": 0}, "on_each_pair's_order": {"agree": 0, "disagree": 0, "too_close_to_tell": 1}, "mean_difference": 0.01, "mean_absolute_difference_as_percent_of_the_mean_size": 3.1, "mean_absolute_difference_in_changes_between_members_as_percent_of_their_mean_size": 0.0}, "RPBE against r²SCAN+rVV10": {"on_each_member's_sign": {"agree": 0, "disagree": 2}, "on_each_pair's_order": {"agree": 0, "disagree": 0, "too_close_to_tell": 1}, "mean_difference": 0.52, "mean_absolute_difference_as_percent_of_the_mean_size": 160.0, "mean_absolute_difference_in_changes_between_members_as_percent_of_their_mean_size": 333.3}}}, {"quantity": "the reaction energy, in eV", "methods_and_checks": ["A model of a step in thermal atomic layer etching. Materials and reagents are varied systematically, so this pair needn't be a known or workable etch. A star marks what is bound to the surface. Each gas is the one written molecule, though some would condense or form dimers, as those of Al and Ga do strongly. Plane-wave PAW DFT on slabs in the DFT code, with no zero-point terms. A learned potential proposed the structures, r²SCAN+rVV10 converged them, and any other method is a single point on those. This sort missed our check against the temperatures at which chlorosilanes begin to exchange Cl for F on fluoride powders, which tests only an order. Over 14 cases, the path's highest point over the free reagent in r²SCAN+rVV10 put 16 of 22 like pairs (73%) in the measured order, where the mark was 75% and chance gives 50%. No other reagent or sort of surface was tested. Si(CH₃)₄, which doesn't react, lay above SiCl₄ on 5 of the 5 fluorides that have both values, where the mark was 5 of 6. No single step's measured barrier was found. RPBE has no dispersion term, so can put a state that dispersion binds, as it does a large adsorbed molecule, far too high. The methods' agreement is therefore also counted without it. A value “on a cluster” is a hybrid's on the slab, corrected to the named method on a cluster that is cut from it, and so isn't independent of that hybrid's. A search with twice the effort and another seed led DFT to a highest saddle or a product over 0.1 eV lower in 8 of 28 repeated cases (by up to 1.19 eV), and to another sort of outcome in 3. On bare oxides alone, it found a lower one in 4 of 7. "], "members": [{"member": "BCl₃", "note": "F* + BCl₃ → Cl* + BFCl₂.", "r²SCAN+rVV10": -0.07, "CCSD(T) on a cluster": -0.04, "HSE06-D3(BJ)": -0.12, "rev-vdW-DF2": -0.07, "RPBE": -0.02, "ωB97M-V": -0.11}, {"member": "BF₂Cl", "note": "F* + BF₂Cl → Cl* + BF₃.", "r²SCAN+rVV10": -0.1, "CCSD(T) on a cluster": -0.11, "HSE06-D3(BJ)": -0.19, "rev-vdW-DF2": -0.11, "RPBE": -0.03, "ωB97M-V": -0.14}], "agreement": {"margin": 0.03, "all methods but CCSD(T) on a cluster and RPBE": {"on_each_member's_sign": {"agree": 2, "disagree": 0}, "on_each_pair's_order": {"agree": 0, "disagree": 0, "too_close_to_tell": 1}}, "all methods": {"on_each_member's_sign": {"agree": 0, "disagree": 0, "too_close_to_tell": 2}, "on_each_pair's_order": {"agree": 0, "disagree": 0, "too_close_to_tell": 1}}, "HSE06-D3(BJ) against r²SCAN+rVV10": {"on_each_member's_sign": {"agree": 2, "disagree": 0}, "on_each_pair's_order": {"agree": 0, "disagree": 0, "too_close_to_tell": 1}, "mean_difference": -0.07, "mean_absolute_difference_as_percent_of_the_mean_size": 82.4, "mean_absolute_difference_in_changes_between_members_as_percent_of_their_mean_size": null}, "rev-vdW-DF2 against r²SCAN+rVV10": {"on_each_member's_sign": {"agree": 2, "disagree": 0}, "on_each_pair's_order": {"agree": 0, "disagree": 0, "too_close_to_tell": 1}, "mean_difference": -0.005, "mean_absolute_difference_as_percent_of_the_mean_size": 5.9, "mean_absolute_difference_in_changes_between_members_as_percent_of_their_mean_size": null}, "ωB97M-V against r²SCAN+rVV10": {"on_each_member's_sign": {"agree": 2, "disagree": 0}, "on_each_pair's_order": {"agree": 0, "disagree": 0, "too_close_to_tell": 1}, "mean_difference": -0.04, "mean_absolute_difference_as_percent_of_the_mean_size": 47.1, "mean_absolute_difference_in_changes_between_members_as_percent_of_their_mean_size": null}, "CCSD(T) on a cluster against r²SCAN+rVV10": {"on_each_member's_sign": {"agree": 2, "disagree": 0}, "on_each_pair's_order": {"agree": 0, "disagree": 0, "too_close_to_tell": 1}, "mean_difference": 0.01, "mean_absolute_difference_as_percent_of_the_mean_size": 23.5, "mean_absolute_difference_in_changes_between_members_as_percent_of_their_mean_size": null}, "RPBE against r²SCAN+rVV10": {"on_each_member's_sign": {"agree": 0, "disagree": 0, "too_close_to_tell": 2}, "on_each_pair's_order": {"agree": 0, "disagree": 0, "too_close_to_tell": 1}, "mean_difference": 0.06, "mean_absolute_difference_as_percent_of_the_mean_size": 70.6, "mean_absolute_difference_in_changes_between_members_as_percent_of_their_mean_size": null}}}]}